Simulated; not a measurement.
{"material": "amorphous SiO₂/largely crystalline HfO₂ with an oxide layer of 75% B and 25% Li", "family": "dipole layers between amorphous silica and largely crystalline hafnia", "design": {"dopant": "Li", "codopant": "B", "share": 75}, "added_cations_1e14_per_cm2": {"B": 5.44, "Li": 1.81}, "method": "Learned potentials made this structure. NEP89 quenched the two films, and PET-MAD relaxed them, and then, with every mass set to 25 u, melted the middle of the stack at 5000 K, held it at 3200 K for 4.5 ps, cooled it to 1400 K in 9 ps and then to 100 K, and relaxed it. r²SCAN at 500 eV (PAW, Γ point, dipole correction) then relaxed it for up to 12 steps, towards 0.12 eV/Å. Atoms tagged 0 stayed where the potentials put them, and those tagged 2 moved as one body. The undoped stacks' and crystalline oxides' values were calculated beforehand in the DFT code, with the same PAW files. A threshold shift is the vacuum step of a blank, which is the same stack with a layer of HfO₂, less this stack's.", "check_against_measurements": "This method missed its check: for six elements, differences between mean shifts were 0.32 V off, where 0.25 was allowed and predicting no change gives 0.44. That supports a large change's direction, and not its size. The other quantities are unchecked. No measured shift was compared for B. No measured shift was compared for Li.", "limits": "There is no silicon channel, gate metal or fixed charge, and the layer was put at the interface by hand. The potentials have no explicit long-range electrostatics. PET-MAD's energies favour large dipoles more than r²SCAN's do, so it probably exaggerates differences between layers. The slab's free faces can set its gap. The melt's height is fixed by an assumed volume for each oxide, which the added thickness mostly repeats.", "note": "This is one small glass. Its step scatters from glass to glass by 0.6 to 1.2 V, depending on the layer, so only the mean of many is a prediction. A state's shares are as the DFT code divides it among the atoms, and another division would give other shares.", "zero_of_the_shifts": "The blank only adds HfO₂ to HfO₂, which should shift nothing, yet its vacuum step lies 0.26 ± 0.05 V from that of the stack with no layer, for an unknown cause. So the zero of these shifts is unsure by about that much, and those from the blank were mostly more negative than the measured ones.", "threshold_shift_of_all_cells_V": {"mean": -0.619, "standard_error": 0.096, "cells": 128, "mean_from_the_stack_with_no_layer": -0.355}, "r2SCAN": {"vacuum_step_hafnia_less_silica_eV": -1.388, "slab_gap_eV": 4.447, "highest_filled_state_shares": {"Si": 0.02, "O": 0.93, "Hf": 0.04, "B": 0.01, "Li": 0.0}, "lowest_empty_state_shares": {"Si": 0.0, "O": 0.4, "Hf": 0.6, "B": 0.0, "Li": 0.0}, "threshold_shift_V": -0.694, "largest_force_left_eV_per_angstrom": 0.105, "dopants": {"B": {"effective_coordination_number": 2.95, "oxygen_bond_angstrom": 1.372, "share_of_its_oxygens_on_Si": 0.65, "share_of_its_oxygens_on_Hf": 0.29}, "Li": {"effective_coordination_number": 3.7, "oxygen_bond_angstrom": 1.987, "share_of_its_oxygens_on_Si": 0.62, "share_of_its_oxygens_on_Hf": 0.62}}, "Si_O_Si_bridges": 40, "oxygens_on_one_Si": 16, "O_O_bonds": 0}, "structure_from_the_learned_potentials": {"cell_angstrom": [10.5, 10.5, 28.0], "elements": "Si Si Si O O Si O Si O O O O O Si O Si O Si O O O Si O O Si O O O O O Si Si Si O Si Si O Si O O O O Si O Si O O O O O Si Si O O O Si Si O O O Si O O Si O O O O O O O O Hf O O O Hf O O O O O O O O O O O Hf Hf O O O O Hf O Hf Hf Hf Hf Hf O O O O Hf O Hf O Hf Hf O O O O Hf O O Hf O Hf Hf Hf O O Hf Hf O Hf Hf O O O O Hf O O O O O O O O O B O Li O B B O Li O B O O O O B O B O", "tags": "100000100111101010100010000011111100110000011010001111111110111101101000122212212212222111111221112121211212122211211122211221112212212111221221111111111111111111", "positions_angstrom": [[3.033, 5.768, 11.081], [4.351, 6.326, 8.666], [2.448, 8.462, 7.818], [2.838, 4.144, 5.977], [7.627, 9.33, 5.12], [5.653, 1.527, 7.567], [5.172, 0.715, 8.908], [7.677, 0.293, 5.814], [6.146, 0.677, 6.248], [9.709, 8.416, 15.269], [8.391, 1.275, 14.213], [4.387, 6.185, 10.313], [2.293, 7.197, 11.288], [7.079, 5.138, 5.92], [9.528, 8.697, 9.747], [1.261, 4.443, 6.227], [2.356, 4.876, 9.946], [0.442, 7.311, 6.168], [4.173, 9.157, 10.604], [1.574, 8.473, 6.434], [0.241, 3.421, 5.426], [9.214, 2.897, 5.742], [8.687, 4.279, 11.029], [8.537, 1.519, 5.083], [8.112, 7.9, 5.75], [5.745, 7.101, 8.508], [7.882, 7.853, 7.371], [10.353, 6.924, 7.619], [0.326, 3.408, 10.224], [8.932, 10.291, 11.831], [0.026, 7.539, 9.13], [9.547, 10.252, 10.324], [7.893, 5.168, 13.811], [0.095, 6.09, 9.885], [7.291, 6.694, 8.36], [4.309, 4.074, 6.656], [1.783, 6.39, 14.221], [2.708, 7.798, 14.446], [3.362, 9.729, 8.165], [4.557, 2.524, 6.968], [8.149, 4.062, 5.358], [8.451, 0.153, 7.232], [8.473, 1.536, 8.1], [0.536, 0.38, 10.215], [3.951, 10.378, 9.515], [7.405, 5.312, 7.512], [1.433, 8.349, 9.074], [3.285, 7.091, 7.732], [7.002, 2.208, 8.17], [9.685, 7.836, 5.315], [3.036, 8.6, 11.66], [10.041, 3.568, 11.64], [7.832, 6.3, 9.906], [3.032, 4.933, 12.482], [10.044, 2.104, 12.362], [9.421, 0.749, 13.058], [1.38, 2.962, 15.994], [8.761, 0.938, 9.561], [8.535, 2.828, 16.005], [4.376, 4.826, 8.09], [1.748, 4.907, 13.495], [6.377, 5.355, 14.375], [1.738, 3.752, 14.636], [0.86, 4.696, 9.414], [0.984, 4.418, 7.847], [2.834, 0.834, 10.203], [1.491, 8.858, 14.744], [9.368, 2.627, 7.34], [3.558, 8.269, 13.137], [7.318, 6.586, 5.185], [1.026, 5.926, 5.59], [5.529, 4.662, 5.73], [1.4, 9.919, 18.806], [3.834, 6.434, 21.094], [6.321, 1.188, 22.853], [3.834, 9.933, 21.096], [6.53, 2.946, 18.827], [6.363, 6.434, 20.896], [1.116, 6.43, 20.918], [5.247, 4.629, 19.206], [6.32, 4.685, 22.851], [3.521, 1.18, 22.914], [5.255, 1.208, 19.258], [8.76, 8.182, 22.917], [1.075, 4.68, 22.874], [6.321, 8.19, 22.846], [9.09, 2.927, 21.102], [5.774, 3.083, 14.789], [6.709, 9.98, 18.728], [3.946, 8.154, 17.552], [5.287, 8.167, 19.266], [7.732, 4.482, 18.372], [2.651, 2.958, 17.065], [6.362, 9.941, 20.892], [2.372, 6.431, 22.497], [9.01, 5.541, 14.943], [1.283, 6.391, 18.792], [9.091, 4.955, 16.915], [10.208, 1.179, 21.397], [9.382, 1.061, 17.219], [7.613, 9.932, 22.481], [2.478, 8.185, 19.022], [1.117, 9.932, 20.916], [2.535, 4.635, 19.067], [10.462, 4.698, 19.302], [2.372, 2.929, 22.497], [8.104, 9.98, 17.114], [10.205, 4.678, 21.399], [7.795, 8.273, 18.985], [7.613, 6.432, 22.484], [2.372, 9.931, 22.498], [9.09, 9.93, 21.1], [10.454, 8.149, 19.208], [2.453, 1.246, 19.025], [6.365, 2.93, 20.894], [1.306, 3.074, 18.866], [10.389, 1.364, 19.01], [3.778, 7.919, 15.582], [7.613, 2.928, 22.483], [3.52, 8.181, 22.913], [4.952, 4.683, 21.378], [3.964, 4.86, 17.493], [6.665, 6.522, 18.756], [1.118, 2.925, 20.915], [3.836, 2.932, 21.098], [9.248, 8.248, 17.434], [3.955, 1.027, 17.627], [2.692, 6.376, 17.324], [4.951, 8.185, 21.375], [4.953, 1.183, 21.377], [5.245, 9.899, 17.402], [1.076, 8.182, 22.874], [8.759, 4.678, 22.915], [10.484, 6.471, 17.166], [10.206, 8.181, 21.399], [7.959, 6.646, 17.148], [0.085, 9.894, 17.307], [2.742, 9.953, 17.221], [1.077, 1.183, 22.874], [8.763, 1.178, 22.916], [7.774, 1.414, 18.566], [9.09, 6.431, 21.105], [3.519, 4.683, 22.912], [5.241, 6.472, 17.408], [5.476, 4.454, 14.872], [8.171, 3.552, 13.672], [1.935, 0.043, 15.568], [1.905, 9.76, 11.744], [8.308, 2.593, 14.65], [1.746, 0.181, 10.74], [4.337, 4.777, 15.508], [0.012, 6.728, 15.14], [0.397, 4.615, 12.608], [8.144, 5.552, 11.067], [7.942, 5.998, 12.378], [5.312, 2.792, 17.137], [4.243, 1.374, 15.601], [10.436, 10.298, 13.88], [5.092, 2.384, 15.74], [0.712, 1.513, 15.924], [0.116, 9.16, 14.626], [0.334, 3.74, 17.006]]}, "structure_after_r2SCAN": {"cell_angstrom": [10.5, 10.5, 28.0], "elements": "Si Si Si O O Si O Si O O O O O Si O Si O Si O O O Si O O Si O O O O O Si Si Si O Si Si O Si O O O O Si O Si O O O O O Si Si O O O Si Si O O O Si O O Si O O O O O O O O Hf O O O Hf O O O O O O O O O O O Hf Hf O O O O Hf O Hf Hf Hf Hf Hf O O O O Hf O Hf O Hf Hf O O O O Hf O O Hf O Hf Hf Hf O O Hf Hf O Hf Hf O O O O Hf O O O O O O O O O B O Li O B B O Li O B O O O O B O B O", "tags": "100000100111101010100010000011111100110000011010001111111110111101101000122212212212222111111221112121211212122211211122211221112212212111221221111111111111111111", "positions_angstrom": [[3.01, 5.88, 11.052], [4.351, 6.326, 8.666], [2.448, 8.462, 7.818], [2.838, 4.144, 5.977], [7.627, 9.33, 5.12], [5.653, 1.527, 7.567], [5.171, 0.736, 8.904], [7.677, 0.293, 5.814], [6.146, 0.677, 6.248], [9.537, 8.83, 15.172], [8.275, 1.626, 14.198], [4.389, 6.222, 10.309], [2.282, 7.318, 11.205], [7.079, 5.138, 5.92], [9.543, 8.783, 9.823], [1.261, 4.443, 6.227], [2.33, 4.96, 9.941], [0.442, 7.311, 6.168], [4.167, 9.254, 10.604], [1.574, 8.473, 6.434], [0.241, 3.421, 5.426], [9.214, 2.897, 5.742], [8.605, 4.471, 11.04], [8.537, 1.519, 5.083], [8.112, 7.9, 5.75], [5.745, 7.101, 8.508], [7.882, 7.853, 7.371], [10.353, 6.924, 7.619], [0.25, 3.538, 10.222], [8.904, 10.495, 11.905], [-0.006, 7.613, 9.125], [9.52, 10.347, 10.394], [7.787, 5.532, 13.782], [0.08, 6.172, 9.882], [7.291, 6.694, 8.36], [4.309, 4.074, 6.656], [1.675, 6.683, 14.176], [2.597, 8.09, 14.412], [3.362, 9.729, 8.165], [4.557, 2.524, 6.968], [8.149, 4.062, 5.358], [8.451, 0.153, 7.232], [8.473, 1.536, 8.1], [0.482, 0.531, 10.248], [3.929, 10.433, 9.491], [7.405, 5.312, 7.512], [1.398, 8.417, 9.042], [3.285, 7.091, 7.732], [7.002, 2.208, 8.17], [9.685, 7.836, 5.315], [3.006, 8.714, 11.62], [9.978, 3.814, 11.621], [7.858, 6.456, 9.881], [2.982, 5.134, 12.49], [9.947, 2.39, 12.38], [9.329, 1.06, 13.075], [1.223, 3.404, 15.937], [8.704, 0.964, 9.573], [8.356, 3.216, 15.97], [4.376, 4.826, 8.09], [1.657, 5.212, 13.433], [6.263, 5.816, 14.274], [1.636, 4.054, 14.545], [0.838, 4.78, 9.394], [0.984, 4.418, 7.847], [2.794, 0.908, 10.112], [1.358, 9.133, 14.657], [9.368, 2.627, 7.34], [3.497, 8.407, 13.101], [7.318, 6.586, 5.185], [1.026, 5.926, 5.59], [5.529, 4.662, 5.73], [1.198, 10.459, 18.693], [3.644, 6.992, 20.983], [6.131, 1.745, 22.742], [3.644, 10.491, 20.985], [6.326, 3.461, 18.716], [6.173, 6.992, 20.786], [0.926, 6.988, 20.807], [5.05, 5.155, 19.095], [6.13, 5.243, 22.74], [3.331, 1.738, 22.803], [5.046, 1.761, 19.149], [8.571, 8.739, 22.806], [0.885, 5.238, 22.763], [6.131, 8.748, 22.736], [8.9, 3.485, 20.991], [5.528, 3.59, 14.644], [6.511, 10.502, 18.627], [3.766, 8.707, 17.474], [5.104, 8.724, 19.162], [7.541, 4.996, 18.324], [2.496, 3.458, 16.998], [6.173, 10.499, 20.782], [2.182, 6.989, 22.386], [8.884, 5.915, 14.919], [1.108, 6.943, 18.693], [8.959, 5.456, 16.932], [10.018, 1.736, 21.286], [9.175, 1.546, 17.147], [7.424, 10.49, 22.37], [2.29, 8.733, 18.932], [0.927, 10.49, 20.805], [2.341, 5.173, 18.962], [10.246, 5.244, 19.161], [2.182, 3.487, 22.386], [7.899, 10.482, 17.022], [10.015, 5.236, 21.288], [7.599, 8.792, 18.883], [7.423, 6.989, 22.373], [2.182, 10.489, 22.387], [8.9, 10.487, 20.989], [10.261, 8.688, 19.11], [2.263, 1.778, 18.928], [6.175, 3.488, 20.783], [1.134, 3.604, 18.769], [10.204, 1.875, 18.923], [3.656, 8.394, 15.527], [7.423, 3.486, 22.372], [3.331, 8.739, 22.802], [4.762, 5.241, 21.267], [3.785, 5.406, 17.388], [6.487, 7.036, 18.658], [0.928, 3.483, 20.804], [3.646, 3.49, 20.987], [9.05, 8.755, 17.338], [3.753, 1.557, 17.518], [2.51, 6.915, 17.23], [4.761, 8.743, 21.264], [4.763, 1.741, 21.266], [5.056, 10.443, 17.297], [0.886, 8.74, 22.763], [8.569, 5.236, 22.804], [10.32, 6.998, 17.08], [10.016, 8.739, 21.288], [7.796, 7.13, 17.069], [-0.111, 10.376, 17.193], [2.545, 10.48, 17.11], [0.887, 1.74, 22.763], [8.573, 1.735, 22.805], [7.573, 1.922, 18.492], [8.901, 6.988, 20.994], [3.33, 5.24, 22.801], [5.063, 7.007, 17.33], [5.304, 4.965, 14.755], [8.017, 3.91, 13.654], [1.714, 0.477, 15.406], [1.872, 9.865, 11.694], [8.175, 2.957, 14.619], [1.713, 0.295, 10.7], [4.183, 5.346, 15.404], [-0.137, 7.136, 15.071], [0.322, 4.918, 12.528], [8.124, 5.756, 11.06], [7.928, 6.287, 12.323], [5.135, 3.317, 16.999], [4.024, 1.888, 15.492], [10.424, 10.73, 13.924], [4.878, 2.897, 15.612], [0.532, 1.975, 15.919], [0.009, 9.52, 14.576], [0.202, 4.264, 16.891]]}, "run_times": ["melt and quench of 2 cells with the learned potential PET-MAD, 64 runs (162 atoms): 2,270 to 5,914 s each on 4 vCPUs (AMD EPYC, Intel Xeon).", "r²SCAN relaxation, 128 runs (162 atoms): 100 to 643 s each on 16 vCPUs (AMD EPYC, Intel Xeon).", "HSE06 single point, 4 runs (162 atoms): 391 to 588 s each on 16 vCPUs (AMD EPYC)."]}